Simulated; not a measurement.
{"formula": "La5CO4", "space_group": "Immm", "property": "Bader charges", "method": {"name": "r²SCAN, with Bader's analysis of the density", "program": "our DFT code", "known_error": "In our tests on over 100 crystals, our DFT code's and VASP's mean charges of an element differed by 0.01 e in the median, and by about 0.3 e at most, in perchlorates, where our DFT code's match a calculation with all the electrons."}, "notes": ["Sites are numbered by element in the order of the structure's list, and are given only where an element's atoms differ by 0.05 e or more.", "A Bader charge is not an oxidation state: in a salt it's usually smaller, and in an alloy it also counts how the atoms share the space.", "Our own script averages the atoms' charges, and gives any maximum of the density on a bond between two like atoms of a non-metal or metalloid to those atoms.", "Electrons between the atoms, as in an electride, count as an atom's unless the density has a maximum there."], "caution": "The crystal's structure or ground state is in some doubt; see the notes after the results.", "structure": {"cell": {"a": 3.715, "b": 5.223, "c": 18.409}, "sites": [["La", "2a", 0, 0, 0], ["La", "4i", 0, 0, 0.1996], ["La", "4i", 0, 0, 0.3999], ["C", "2d", 0.5, 0, 0.5], ["O", "4j", 0.5, 0, 0.1021], ["O", "4j", 0.5, 0, 0.2933]], "relaxed_in": "r²SCAN", "starting_structure": "a calculated one from the Alexandria database"}, "values": {"mean_charges_e": {"La": 1.59, "C": -2.02, "O": -1.48}, "charges_of_unlike_sites_e": {"La1": 1.59, "La2": 1.63, "La3": 1.54}, "mean_basin_volumes_Å3": {"La": 20.9, "C": 18.3, "O": 13.9}}, "ground_state": {"method": "r²SCAN", "program": "our DFT code", "energy_above_hull_meV_per_atom": 25, "magnetic_order": "none"}, "notes_on_the_results": {"notes": ["The remaining notes are on the crystal's structure and ground state.", "Another structure of this formula, one built by analogy with a form of Ce₅CO₄, in space group I4/m, lies 22 meV per atom below the crystal."]}, "run_times": {"this_property": ["Our DFT code, r²SCAN single point with Bader charges (10 atoms, 480 k-points): 39 s on 4 vCPUs (AMD EPYC)."]}}